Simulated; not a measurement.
{"formula": "Mg3Si9B36C", "space_group": "R3m", "property": "refractive index and optical absorption", "method": {"name": "r²SCAN by independent particles, moved to HSE06's gap, without excitons, local fields, phonons or spin–orbit coupling", "program": "dft", "known_error": "In our tests on 54 crystals with direct gaps over 1.2 eV, it missed the refractive index measured below the gap by 3% on average, while Abbe numbers were about a quarter too high, and absorption near the edge was often only half the measured."}, "notes": ["The onsets share the error of HSE06's gap. In our tests on 150 semiconductors to which it gave 1 to 4 eV, HSE06 missed the measured gap by 0.3 eV on average, and was up to about 1 eV too narrow in ionic ones.", "Coordinates of k are in the reciprocal axes of the conventional cell.", "The remaining notes are on the crystal's structure and ground state.", "The gap in r²SCAN is typically 20 to 30% too narrow, by our tests."], "caution": "Some of these results are doubtful; see the notes after them.", "values": {"refractive_index_at_long_wavelengths": 2.97, "electronic_permittivity": 8.84, "refractive_index_at_589_nm": 3.25, "refractive_index_at_589_nm_by_polarisation": {"across c": 3.29, "along c": 3.16}, "birefringence_at_long_wavelengths": 0.068, "birefringence_at_589_nm": 0.131, "abbe_number": null, "onset_of_direct_absorption_at_1_per_μm_eV": 2.17, "onset_above_band_gap_eV": 0.53, "onset_of_direct_absorption_at_10_per_μm_eV": 3.27, "direct_absorption_at_589_nm_per_μm": 0.85, "efficiency_of_an_ideal_solar_cell_0.5_μm_thick_by_direct_absorption_percent": 15.6}, "structure": {"cell": {"a": 10.084, "c": 16.382}, "sites": [["Mg", "9b", 0.1653, 0.8347, 0], ["Si", "3a", 0, 0, 0.1011], ["Si", "3a", 0, 0, 0.2445], ["Si", "3a", 0, 0, 0.6257], ["Si", "9b", 0.132, 0.868, 0.2769], ["Si", "9b", 0.2027, 0.7973, 0.7303], ["B", "9b", 0.0969, 0.9031, 0.5676], ["B", "9b", 0.1482, 0.8518, 0.4004], ["B", "9b", 0.1901, 0.8099, 0.6062], ["B", "9b", 0.2474, 0.7526, 0.4404], ["B", "18c", 0.0034, 0.1765, 0.8694], ["B", "18c", 0.0084, 0.3035, 0.5539], ["B", "18c", 0.0438, 0.3714, 0.4519], ["B", "18c", 0.1557, 0.4876, 0.1384], ["C", "3a", 0, 0, 0.7371]], "relaxed_in": "r²SCAN", "starting_structure": "a calculated one from the Materials Project"}, "ground_state": {"method": "r²SCAN", "program": "dft", "energy_above_hull_meV_per_atom": 0, "magnetic_order": "none"}, "notes_on_the_results": {"notes": ["Every transition is moved up by 0.42 eV, which makes the least direct gap 1.64 eV, as in HSE06. That is also its band gap.", "The transition across r²SCAN's least direct gap, at the zone-boundary point k = (0.5, 0, 0.5), is forbidden or nearly so: its Kane energy 2|p|²/m is under 0.01 eV. The first transition at that point whose mean Kane energy is 1 eV or more lies 1.57 eV higher.", "Direct absorption that is under 1 per μm, but can still matter in a thick piece, begins at the least direct gap of 1.64 eV.", "The polarisations' onsets lie close together: their spread, from where one reaches 1 per μm to where all do, is 0.02 eV.", "Up to 9 eV, the mean ε₂, smoothed, has a peak of 15 at 6.2 eV.", "Light of 589 nm lies above the direct gap, so the index there is the real part of a complex one, which we haven't tested and which can change fast with the wavelength. The mean index rises by 0.1956 from 656 to 486 nm, for an Abbe number of 11.5, which doesn't count, since the crystal absorbs at or near those wavelengths.", "Sunlight (AM1.5G) offers 24.4 mA/cm² above the band gap of 1.64 eV, of which a film 500 nm thick on a mirror, with no reflection at its front, absorbs 12.8. With only the radiative loss of a perfect absorber with that gap, a film's efficiency would be 15.6%."]}, "run_times": {"this_property": ["HSE06 single point with band energies (49 atoms, 50 k-points, bands at 2 k-points): 77 s on 16 vCPUs (AMD EPYC).", "r²SCAN single point with independent-particle optics, 2 runs (49 atoms, 50 k-points): 24 s (1 k-point for the optics, 59 empty bands) and 5.2 min (118 empty bands) on 16 vCPUs.", "Together these used 1.8 vCPU-hours."]}}